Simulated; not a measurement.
{"formula": "Cs2AsBrCl6", "space_group": "Fm-3m", "property": "relaxed structure and formation energy", "method": {"name": "r²SCAN+rVV10", "program": "dft"}, "notes": ["A learned potential took the relaxation's first steps, and DFT finished it. No distortion of lower symmetry was looked for, except any that an order of spins or orbitals brings, so the crystal may be unstable against one.", "The hull is built from a list of measured and predicted phases of these elements, in the same method. Most of those were relaxed by a learned potential and then loosely by DFT, which in a few left the potential's cell as it was.", "The formation energy is relative to bcc Cs, grey As, solid Br₂ and Cl₂ molecules.", "Our list of phases has no other structure of this formula, so none was compared.", "The relaxed crystal is itself among the listed phases, one from the Materials Project."], "caution": "Some of these results are doubtful; see the notes after them.", "values": {"formation_energy_eV_per_atom": -1.336, "energy_above_hull_meV_per_atom": 71, "cohesive_energy_eV_per_atom": 2.73, "band_gap_eV": 0.23, "gap_is_direct": false, "least_direct_gap_eV": 0.67, "density_g_per_cm3": 3.41, "volume_Å3_per_atom": 30.88, "magnetic_order": "none", "dimensions_of_bonding": 3, "is_polar": false, "nearest_neighbours_Å": {"As–Cl": 2.33, "Br–Cl": 3.04, "Cs–Cl": 3.81}, "neighbours": {"Cs": "12 Cl at 3.81 Å [CsCl₁₂ cuboctahedron]", "As": "6 Cl at 2.33 Å [AsCl₆ octahedron]", "Br": "6 Cl at 3.04 Å [BrCl₆ octahedron]", "Cl": "1 As at 2.33 Å and 4 Cs at 3.81 Å"}, "lowest_mixture_of_other_formulas": [{"formula": "Cs3As2Cl9", "space_group": "P-3m1", "share_of_atoms": 0.56, "formation_energy_eV_per_atom": -1.607, "structure_is_from": "the Materials Project"}, {"formula": "CsBrCl2", "space_group": "R-3m", "share_of_atoms": 0.24, "formation_energy_eV_per_atom": -1.338, "structure_is_by_analogy": true}, {"formula": "CsAsCl6", "space_group": "C2/c", "share_of_atoms": 0.16, "formation_energy_eV_per_atom": -1.161, "structure_is_from": "OQMD"}, {"formula": "Br2", "share_of_atoms": 0.04}], "energy_above_that_mixture_meV_per_atom": 71}, "structure": {"cell": {"a": 10.729}, "sites": [["Cs", "8c", 0.25, 0.25, 0.25], ["As", "4a", 0, 0, 0], ["Br", "4b", 0.5, 0.5, 0.5], ["Cl", "24e", 0.2169, 0, 0]], "relaxed_in": "r²SCAN+rVV10", "before_relaxation": {"source": "a calculated one from the Materials Project", "space_group": "Fm-3m", "cell": {"a": 11.032}, "sites": [["Cs", "8c", 0.25, 0.25, 0.25], ["As", "4a", 0, 0, 0], ["Br", "4b", 0.5, 0.5, 0.5], ["Cl", "24e", 0.2142, 0, 0]]}}, "notes_on_the_results": {"notes": ["With a gap as narrow as this crystal's, r²SCAN+rVV10 can put the wrong valley lowest, as it does in Ge.", "No moments survive from a start with parallel spins.", "The band gap is indirect, from L to Γ. The least direct gap lies at X.", "In r²SCAN+rVV10, a gap as narrow as this crystal's is often half the real one, or less."], "on_the_method": {"known_error": "On compounds with a large volume per atom in our tests, it missed measured formation enthalpies by 0.06 eV per atom and volumes by 1.7% on average. Its competing phases and elements may have used any of our builds. Put on one zero, their energies agreed within 0.13 meV per atom in nine of ten, but about one magnetic run in fifty ended in another state."}}, "run_times": {"relaxation_and_ground_state": ["The learned potential PET-MAD, first guess at the structure, which DFT may not use (10 atoms): 18 s on 4 vCPUs (AMD EPYC).", "r²SCAN+rVV10 single point, 3 runs (10 atoms): from 9 s (3×3×3 k-mesh, spin-polarised) to 11 s (4×4×4 k-mesh, spin-polarised, light settings) on 4 vCPUs (Intel Xeon), summing to 30 s.", "r²SCAN+rVV10 relaxation (10 atoms, 4×4×4 k-mesh, 5 steps): 21 s on 4 vCPUs (Intel Xeon).", "r²SCAN+rVV10 relaxation (10 atoms, 5×5×5 k-mesh, 3 steps): 8 s on 16 vCPUs (Intel Xeon).", "r²SCAN+rVV10 single point with band energies, 2 runs (10 atoms, 4×4×4 k-mesh): 10 s (bands at 15 k-points) and 17 s (bands at 33 k-points) on 4 vCPUs (Intel Xeon).", "Together these used 8.5 vCPU-minutes."]}}